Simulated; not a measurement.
{"formula": "La3Ni4Ga2", "space_group": "C2/m", "property": "plasma frequency and Fermi velocity", "method": {"name": "r²SCAN", "program": "The DFT code and BoltzTraP2 26.3.1", "known_error": "In our tests on 28 metals, its plasma frequencies missed the measured ones by 13% in the median and were mostly too high, most of all in the magnets Fe and FeSn, at 1.7 and 2.6 times the measured."}, "notes": ["BoltzTraP2 interpolated the bands from 2393 irreducible k-points. The sums over the Fermi surface are at 300 K, without spin–orbit coupling. The plasma frequency is Drude's, unscreened. All electrons are taken to have one mean free path λ, which isn't calculated. Correlations that make electrons heavier are left out."], "structure": {"cell": {"a": 10.28, "b": 4.215, "c": 8.213, "beta": 98.59}, "sites": [["La", "2a", 0, 0, 0], ["La", "4i", 0.3769, 0, 0.6195], ["Ni", "4i", 0.0852, 0, 0.6408], ["Ni", "4i", 0.2566, 0, 0.9124], ["Ga", "4i", 0.3236, 0, 0.2106]], "relaxed_in": "r²SCAN", "starting_structure": "a calculated one from the Materials Project"}, "values": {"plasma_frequency_eV": 2.85, "rms_fermi_velocity_1e5_m_per_s": 2.73, "resistivity_times_mean_free_path_1e-16_ohm_m2": 18.5, "lowest_plasma_frequency_eV": 2.26, "highest_plasma_frequency_eV": 3.45, "resistivity_times_mean_free_path_along_best_axis_1e-16_ohm_m2": 14.4, "resistivity_times_mean_free_path_along_worst_axis_1e-16_ohm_m2": 26.0}, "ground_state": {"method": "r²SCAN", "program": "dft", "energy_above_hull_meV_per_atom": 18, "magnetic_order": "none"}, "notes_on_the_results": {"notes": ["The plasma frequency is 3.45 eV along b, 2.71 at 23° from the normal to the ab plane and 2.26 at 23° from a, with a root mean square of 2.85.", "The resistivity times λ is 14.4 × 10⁻¹⁶ Ω m² along b, 18.3 at 21° from the normal to the ab plane and 26.0 at 21° from a, with a harmonic mean of 18.5."]}, "run_times": {"this_property": ["r²SCAN single point with band energies, 8 runs (9 atoms, 288 k-points): from 8 s (bands at 128 k-points) to 48 s (bands at 1,197 k-points) on 16 vCPUs, summing to 3.8 min.", "BoltzTraP2, band interpolation and Boltzmann transport, 4 runs (9 atoms, 7 bands): from 4 s (128 irreducible k-points) to 37 s (2,393 irreducible k-points) on 4 vCPUs (AMD EPYC), summing to 51 s.", "Together these used 65 vCPU-minutes."]}}